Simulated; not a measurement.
{"formula": "BaPd2In2", "space_group": "I4/mmm", "property": "Bader charges", "method": {"name": "r²SCAN, with Bader's analysis of the density", "program": "our DFT code", "known_error": "In our tests on over 100 crystals, our DFT code's and VASP's mean charges of an element differed by 0.01 e in the median, and by about 0.3 e at most, in perchlorates, where our DFT code's match a calculation with all the electrons."}, "notes": ["Sites are numbered by element in the order of the structure's list, and are given only where an element's atoms differ by 0.05 e or more.", "A Bader charge is not an oxidation state: in a salt it's usually smaller, and in an alloy it also counts how the atoms share the space.", "Our own script averages the atoms' charges, and gives any maximum of the density on a bond between two like atoms of a non-metal or metalloid to those atoms.", "Electrons between the atoms, as in an electride, count as an atom's unless the density has a maximum there."], "caution": "The crystal's structure or ground state is in some doubt; see the notes after the results.", "structure": {"cell": {"a": 4.796, "c": 21.566}, "sites": [["Ba", "4e", 0, 0, 0.1317], ["Pd", "4d", 0, 0.5, 0.25], ["Pd", "4e", 0, 0, 0.4345], ["In", "4c", 0, 0.5, 0], ["In", "4e", 0, 0, 0.3083]], "relaxed_in": "r²SCAN", "starting_structure": "a calculated one from the Alexandria database"}, "values": {"mean_charges_e": {"Ba": 1.28, "Pd": -0.83, "In": 0.19}, "charges_of_unlike_sites_e": {"Pd1": -0.78, "Pd2": -0.89, "In1": 0.13, "In2": 0.26}, "mean_basin_volumes_Å3": {"Ba": 26.9, "Pd": 24.6, "In": 23.9}}, "ground_state": {"method": "r²SCAN", "program": "our DFT code", "energy_above_hull_meV_per_atom": 33, "magnetic_order": "none"}, "notes_on_the_results": {"notes": ["The remaining notes are on the crystal's structure and ground state.", "Another structure of this formula, one from Alexandria in space group P4/nmm, lies 15 meV per atom below the crystal."]}, "run_times": {"this_property": ["Our DFT code, r²SCAN single point with Bader charges (10 atoms, 512 k-points): 45 s on 4 vCPUs (Intel Xeon)."]}}